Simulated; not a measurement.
{"formula": "Ra2FePaO6", "space_group": "Fm-3m", "property": "orbital make-up of the electronic states", "method": {"name": "r²SCAN+U (U = 2.5 eV on Fe), with Löwdin's projections of the states", "program": "our DFT code", "known_error": "In our tests on eleven compounds of Cr to Ni, VASP's U, which acts on other orbitals than our DFT code's, gave the d states 1 to 9 points more of the valence edge, in one made the lowest empty state another band's, and moved the d states' centre up by up to 0.4 eV and the anion's p down by up to 0.6 in the five where those were compared, while another choice of orbitals often changes a share by 10 to 60% of itself."}, "notes": ["Our DFT code projects the states on free atoms' orbitals, made orthogonal by Löwdin's method, and our own script averages over energy, so counts and shares are approximate.", "A shell's centre is the mean energy of the middle 80% of its filled states, over all its element's atoms, and its marks are the means around their 10% and 90% points. Its count includes its share of the bonds, so a formally empty shell has one too.", "What a shell has below the lowest energy that is counted, as in the 2s bands of N, O and F, is left out, so its count can be short.", "Energies are from the valence-band top, and states are counted down to −12 eV. A shell may have gaps between its marks, so its centre is a mean and needn't be a level. Weight in a distant band can pull a mark far out, and the centre too.", "The U lowers the filled states of the shell that it acts on and raises the empty ones, so these figures depend on its size.", "In reality the 5f states of Pa are much changed by spin–orbit coupling and by correlation, which are left out, so their figures are only a rough guide.", "The shares of the highest filled and the lowest empty state are means over any states that are degenerate with them. Those within 0.3 eV can differ, since a flatter band nearby can outweigh that state.", "The rest of the states lies in shells that aren't named, such as most elements' outer s, or in no orbital, as between the atoms. Most metals' empty p shells aren't projected on, so their neighbours' counts and shares take in part of that weight.", "The empty d shell of Ra is projected on for the shares, and not for the counts.", "The d shells of Ra and Pa are wide enough to take in part of the neighbours' states, so their weight in the filled states can be too high.", "The remaining notes are on the crystal's structure and ground state.", "Nearly all the compounds of Ra from which the hull is built are copies of like elements' compounds, so a missing competing phase is likelier than usual.", "Few compounds of Pa have been made, so a missing competing phase is likelier than usual.", "In our tests on oxides, the gap in r²SCAN with a U missed measured ones by 0.5 eV on average, and was about as often too wide as too narrow.", "With spin–orbit coupling a gap in r²SCAN+U is usually too narrow, so it needn't be nearer the real one than the gap without.", "r²SCAN+U can choose the wrong magnetic order, or give one to a crystal that really has none."], "caution": "The crystal's structure or ground state is in some doubt; see the notes after the results.", "structure": {"cell": {"a": 8.515}, "sites": [["Ra", "8c", 0.25, 0.25, 0.25], ["Fe", "4a", 0, 0, 0], ["Pa", "4b", 0.5, 0.5, 0.5], ["O", "24e", 0.2437, 0, 0]], "relaxed_in": "r²SCAN+U (U = 2.5 eV on Fe)", "starting_structure": "a guess, made by putting other elements into another crystal's structure, with its cell estimated from like compounds, by learned potentials and a fit to DFT's volumes"}, "values": {"filled_shells": {"Fe 3d": {"electrons_per_atom": 5.6, "centre_eV": -5.7, "lower_mark_eV": -6.4, "upper_mark_eV": -1.9}, "Pa 6d": {"electrons_per_atom": 1.8, "centre_eV": -3.19, "lower_mark_eV": -8.1, "upper_mark_eV": -1.9}, "Pa 5f": {"electrons_per_atom": 1.6, "centre_eV": -1.86, "lower_mark_eV": -3.3, "upper_mark_eV": -0.7}, "O 2p": {"electrons_per_atom": 5.0, "centre_eV": -1.98, "lower_mark_eV": -3.9, "upper_mark_eV": -0.6}}, "shares_within_0.3_eV_of_the_valence_band_top_percent": {"O 2p": 75, "Fe 3d": 10, "Pa 5f": 6, "Pa 6d": 1, "the rest": 8}, "shares_within_0.3_eV_of_the_conduction_band_bottom_percent": {"Fe 3d": 86, "Pa 5f": 6, "O 2p": 5, "Pa 6d": 2, "Ra 6d": 1, "the rest": 1}, "shares_of_the_highest_filled_state_percent": {"O 2p": 79, "Fe 3d": 7, "Pa 5f": 6, "the rest": 8}, "shares_of_the_lowest_empty_state_percent": {"Fe 3d": 84, "Pa 5f": 7, "Pa 6d": 4, "O 2p": 2, "Ra 6d": 2, "the rest": 1}}, "ground_state": {"method": "r²SCAN+U", "program": "our DFT code", "energy_above_hull_meV_per_atom": 0, "magnetic_order": "antiferromagnetic"}, "notes_on_the_results": {"notes": ["The remaining notes are on the crystal's structure and ground state.", "In rougher runs, whose k-points may differ, another magnetic order lies only 1.9 meV per Fe above the one that is given, and has a gap in r²SCAN+U that is about 0.3 eV narrower."]}, "run_times": {"this_property": ["Our DFT code, r²SCAN+U single point with density of states, 2 runs (20 atoms, 5×5×5 k-mesh, 11×11×11 k-mesh for the density of states, spin-polarised): 63 s to 1.9 min each on 16 vCPUs (Intel Xeon).", "Of these, the runs added for the analysis of the shells (methods run: r²SCAN+U) used 31 vCPU-minutes.", "Of these, the runs added for the analysis of the band edges (methods run: r²SCAN+U) used 17 vCPU-minutes.", "A calculation may also rest on runs that weren't added for it."]}}